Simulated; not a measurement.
{"series": "Loss of OEt from Ga(OEt)Z2 as a radical, in the gas", "what_changes": "the ligand Z, which stays", "about": "These values are gathered from the members' own records, and the series may have further members that aren't given here. A pair of members is compared in the methods that have both. The methods disagree on it if two put it in opposite orders, each by more than any stated margin, and it's otherwise too close to tell if one is within that margin. Signs are counted likewise. A percentage is null where the mean size is within the margin. Agreement between methods doesn't show that they're right.", "quantities": [{"quantity": "the reaction's enthalpy at 298 K, in kJ/mol", "methods_and_checks": ["Single points, in Gaussian bases, on PBE0-D3(BJ) structures, with shared vibrational and spin–orbit terms. CCSD(T) is in a triple-zeta basis, with MP2's correction to quadruple zeta. A member may never have been made. The check that follows covers only the members that are marked as within it. On 36 measured main-group bond enthalpies (nearly all to H, halogens or alkyls, and none of them to Ga or In), ωB97M-V is off by a mean of 10 kJ/mol (3.1%), and passes the marks that were set beforehand."], "members": [{"member": "GaH2(OEt) (Z = H)", "ωB97M-V": 385.8, "PBE0-D3(BJ)": 371.5, "r²SCAN-D4": 370.9, "ωB97M(2)": 399.9, "CCSD(T)": 405.1}, {"member": "GaMe2(OEt) (Z = Me)", "ωB97M-V": 392.1, "PBE0-D3(BJ)": 376.2, "r²SCAN-D4": 374.7, "ωB97M(2)": 404.8, "CCSD(T)": 410.8}, {"member": "Ga(OEt)3 (Z = OEt, ethoxo)", "ωB97M-V": 361.4, "PBE0-D3(BJ)": 342.5, "r²SCAN-D4": 336.3, "ωB97M(2)": 373.4, "CCSD(T)": 383.5}], "agreement": {"margin": 4.0, "all methods": {"on_each_member's_sign": {"agree": 3, "disagree": 0}, "on_each_pair's_order": {"agree": 2, "disagree": 0, "too_close_to_tell": 1}}, "PBE0-D3(BJ) against ωB97M-V": {"on_each_member's_sign": {"agree": 3, "disagree": 0}, "on_each_pair's_order": {"agree": 3, "disagree": 0}, "mean_difference": -16.4, "mean_absolute_difference_as_percent_of_the_mean_size": 4.3, "mean_absolute_difference_in_changes_between_members_as_percent_of_their_mean_size": 15.0}, "r²SCAN-D4 against ωB97M-V": {"on_each_member's_sign": {"agree": 3, "disagree": 0}, "on_each_pair's_order": {"agree": 2, "disagree": 0, "too_close_to_tell": 1}, "mean_difference": -19.1, "mean_absolute_difference_as_percent_of_the_mean_size": 5.0, "mean_absolute_difference_in_changes_between_members_as_percent_of_their_mean_size": 33.2}, "ωB97M(2) against ωB97M-V": {"on_each_member's_sign": {"agree": 3, "disagree": 0}, "on_each_pair's_order": {"agree": 3, "disagree": 0}, "mean_difference": 12.9, "mean_absolute_difference_as_percent_of_the_mean_size": 3.4, "mean_absolute_difference_in_changes_between_members_as_percent_of_their_mean_size": 6.8}, "CCSD(T) against ωB97M-V": {"on_each_member's_sign": {"agree": 3, "disagree": 0}, "on_each_pair's_order": {"agree": 3, "disagree": 0}, "mean_difference": 20.0, "mean_absolute_difference_as_percent_of_the_mean_size": 5.3, "mean_absolute_difference_in_changes_between_members_as_percent_of_their_mean_size": 11.1}}}, {"quantity": "the length of the bond that breaks, in Å", "methods_and_checks": ["Relaxed in PBE0-D3(BJ), in the DFT code. On 33 measured gas-phase bond lengths, PBE0-D3(BJ) is off by a mean of 0.009 Å (0.5%), and passes the marks that were set beforehand."], "members": [{"member": "GaH2(OEt) (Z = H)", "PBE0-D3(BJ)": 1.776}, {"member": "GaMe2(OEt) (Z = Me)", "PBE0-D3(BJ)": 1.793}, {"member": "Ga(OEt)3 (Z = OEt, ethoxo)", "PBE0-D3(BJ)": 1.766}]}]}